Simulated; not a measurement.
{"formula": "K2PbP4O12", "space_group": "I-4", "property": "phonon spectrum", "method": {"name": "harmonic phonons by finite displacements in r²SCAN", "program": "The DFT code for the forces and phonopy 4.13 for the dynamical matrices, with our own scripts for the force constants, their interpolation and the sums", "known_error": "In our tests of r²SCAN on insulators without moments, the highest optical frequency at Γ, without any longitudinal shift, was typically 1.3% from the measured one (91 crystals) and the entropy at 298 K 1.2% (62), with nine in ten within about 6 and 4%, but one soft polar mode was 30% too low. Those tests had phonopy's usual interpolation, and not this one, which hasn't been tested against measurement. It's least sure for the softest sound waves, which it can make too stiff or too soft, and so for the displacements, above all in layers, chains or molecules."}, "notes": ["The force constants are from frozen waves at 4 distinct wavevectors, on a superlattice that is at least 14 Å across.", "The LO–TO splitting is from Born charges and ε∞ found by perturbation theory with r²SCAN.", "The optical frequencies at Γ are without the shift of the longitudinal modes.", "The sums over the modes are given whether or not the crystal survives to each temperature, and leave out anharmonicity and thermal expansion.", "An instability between the calculated wavevectors could be missed, as could a weak one to a uniform strain.", "The Debye temperature is that of a Debye spectrum with the same mean frequency, and can lie far from the usual one, which rests on the sound waves.", "Wavevectors q are in the reciprocal axes of the conventional cell.", "The vibrations are calculated without spin–orbit coupling, which can shift them with such heavy atoms.", "The remaining notes are on the crystal's structure and ground state.", "The gap in r²SCAN is typically 20 to 30% too narrow, by our tests.", "With spin–orbit coupling a gap in r²SCAN is usually too narrow, so it needn't be nearer the real one than the gap without."], "caution": "The crystal's structure or ground state is in some doubt; see the notes after the results.", "structure": {"cell": {"a": 7.423, "c": 10.276}, "sites": [["K", "4e", 0, 0, 0.1729], ["Pb", "2c", 0, 0.5, 0.25], ["P", "8g", 0.1577, 0.2214, 0.5351], ["O", "8g", 0.0557, 0.8019, 0.562], ["O", "8g", 0.1105, 0.6959, 0.0381], ["O", "8g", 0.1919, 0.7578, 0.3348]], "relaxed_in": "r²SCAN", "starting_structure": "a calculated one from the Materials Cloud three-dimensional crystals database, as copied in the data set Massive Atomic Diversity"}, "values": {"has_imaginary_modes": false, "highest_frequency_cm-1": 1318, "optical_frequencies_at_gamma_cm-1": [62, 62, 67, 92, 92, 95, 106, 106, 109, 120, 126, 141, 141, 151, 152, 156, 156, 189, 193, 284, 284, 311, 330, 337, 337, 354, 364, 399, 399, 436, 481, 491, 501, 501, 547, 547, 573, 583, 650, 705, 705, 793, 868, 954, 954, 996, 1063, 1097, 1097, 1150, 1241, 1242, 1242, 1244], "highest_longitudinal_frequency_at_gamma_cm-1": 1315, "frequencies_at_zone_boundary_cm-1": {"q = (1/2, 0, 1/2)": [43, 44, 63, 67, 71, 79, 92, 96, 97, 106, 110, 120, 127, 130, 142, 144, 147, 152, 155, 165, 187, 202, 288, 290, 305, 326, 340, 342, 356, 365, 399, 402, 429, 476, 494, 501, 526, 545, 554, 572, 583, 651, 706, 709, 798, 868, 954, 987, 1003, 1063, 1094, 1104, 1148, 1242, 1246, 1248, 1293], "q = (1/2, 1/2, 0)": [51, 55, 55, 72, 78, 82, 89, 92, 96, 106, 110, 118, 119, 129, 131, 145, 147, 155, 158, 177, 181, 202, 287, 294, 302, 327, 335, 344, 344, 365, 401, 404, 424, 477, 504, 516, 527, 546, 549, 571, 581, 652, 707, 715, 794, 868, 962, 992, 1008, 1066, 1096, 1104, 1145, 1241, 1244, 1253, 1282], "q = (0, 0, 1)": [54, 54, 60, 60, 71, 87, 87, 95, 104, 121, 121, 123, 132, 132, 137, 145, 149, 158, 158, 168, 176, 211, 288, 288, 306, 334, 341, 341, 365, 367, 397, 397, 434, 472, 492, 503, 503, 548, 548, 572, 586, 655, 702, 702, 806, 868, 961, 961, 999, 1062, 1092, 1092, 1149, 1241, 1241, 1256, 1318]}, "dispersion_cm-1": {"(ζ, 0, 0)": {"ζ = 0": [0, 0, 0, 62, 62, 67, 92, 95, 100, 106, 109, 120, 126, 129, 141, 149, 151, 152, 156, 167, 189, 193, 284, 284, 311, 330, 337, 339, 354, 364, 399, 401, 436, 481, 491, 501, 532, 547, 557, 573, 583, 650, 705, 713, 793, 868, 954, 996, 1013, 1063, 1097, 1110, 1150, 1241, 1242, 1244, 1276], "ζ = 1/2*": [39, 50, 63, 67, 70, 76, 91, 97, 107, 111, 111, 115, 128, 133, 139, 143, 147, 152, 159, 162, 186, 200, 288, 291, 305, 328, 340, 341, 355, 365, 398, 402, 429, 476, 493, 502, 527, 545, 555, 572, 583, 652, 706, 709, 799, 868, 955, 996, 1003, 1061, 1094, 1105, 1148, 1241, 1244, 1251, 1289], "ζ = 1": [54, 54, 60, 60, 71, 87, 87, 95, 104, 121, 121, 123, 132, 132, 137, 145, 149, 158, 158, 168, 176, 211, 288, 288, 306, 334, 341, 341, 365, 367, 397, 397, 434, 472, 492, 503, 503, 548, 548, 572, 586, 655, 702, 702, 806, 868, 961, 961, 999, 1062, 1092, 1092, 1149, 1241, 1241, 1256, 1318]}, "(ζ, ζ, 0)": {"ζ = 0": [0, 0, 0, 62, 62, 67, 92, 95, 100, 106, 109, 120, 126, 129, 141, 149, 151, 152, 156, 167, 189, 193, 284, 284, 311, 330, 337, 339, 354, 364, 399, 401, 436, 481, 491, 501, 532, 547, 557, 573, 583, 650, 705, 713, 793, 868, 954, 996, 1013, 1063, 1097, 1110, 1150, 1241, 1242, 1244, 1276], "ζ = 1/4*": [34, 36, 53, 61, 66, 72, 92, 99, 100, 107, 111, 116, 126, 131, 138, 143, 148, 153, 156, 166, 189, 199, 286, 289, 307, 329, 337, 340, 349, 365, 400, 402, 431, 478, 495, 508, 531, 546, 553, 572, 582, 651, 707, 713, 793, 868, 958, 993, 1011, 1065, 1096, 1106, 1149, 1242, 1243, 1249, 1279], "ζ = 1/2": [51, 55, 55, 72, 78, 82, 89, 92, 96, 106, 110, 118, 119, 129, 131, 145, 147, 155, 158, 177, 181, 202, 287, 294, 302, 327, 335, 344, 344, 365, 401, 404, 424, 477, 504, 516, 527, 546, 549, 571, 581, 652, 707, 715, 794, 868, 962, 992, 1008, 1066, 1096, 1104, 1145, 1241, 1244, 1253, 1282]}, "(0, 0, ζ)": {"ζ = 0": [0, 0, 0, 62, 62, 75, 92, 92, 95, 106, 106, 120, 126, 141, 141, 144, 152, 156, 156, 189, 191, 193, 284, 284, 311, 330, 337, 337, 354, 364, 399, 399, 436, 481, 494, 501, 501, 547, 547, 573, 586, 650, 705, 705, 804, 868, 954, 954, 1000, 1070, 1097, 1097, 1150, 1241, 1242, 1242, 1315], "ζ = 1/2*": [34, 34, 59, 64, 64, 83, 90, 90, 97, 113, 113, 119, 133, 140, 140, 147, 150, 156, 156, 176, 182, 204, 286, 286, 308, 332, 339, 339, 360, 366, 398, 398, 436, 477, 493, 501, 501, 547, 547, 572, 586, 653, 703, 703, 805, 868, 957, 957, 1000, 1065, 1095, 1095, 1150, 1242, 1242, 1248, 1316], "ζ = 1": [54, 54, 60, 60, 71, 87, 87, 95, 104, 121, 121, 123, 132, 132, 137, 145, 149, 158, 158, 168, 176, 211, 288, 288, 306, 334, 341, 341, 365, 367, 397, 397, 434, 472, 492, 503, 503, 548, 548, 572, 586, 655, 702, 702, 806, 868, 961, 961, 999, 1062, 1092, 1092, 1149, 1241, 1241, 1256, 1318]}}, "density_of_states": {"bin_width_cm-1": 100, "percent_of_modes": [15, 22, 5, 12, 7, 11, 2, 5, 2, 4, 6, 3, 7, 0]}, "mean_frequency_cm-1": 469, "mean_frequency_by_element_cm-1": {"K": 111, "Pb": 75, "P": 628, "O": 509}, "debye_temperature_of_the_mean_frequency_K": 900, "widest_gap_cm-1": 91, "branch_groups": [{"branches": 22, "range_cm-1": [0, 211], "kinetic_energy_percent": {"O": 46, "K": 27, "Pb": 14, "P": 13}}, {"branches": 2, "range_cm-1": [284, 294], "kinetic_energy_percent": {"O": 95}}, {"branches": 1, "range_cm-1": [302, 311], "kinetic_energy_percent": {"O": 96}}, {"branches": 5, "range_cm-1": [325, 367], "kinetic_energy_percent": {"O": 85, "P": 15}}, {"branches": 2, "range_cm-1": [397, 404], "kinetic_energy_percent": {"O": 84, "P": 16}}, {"branches": 1, "range_cm-1": [424, 436], "kinetic_energy_percent": {"O": 74, "P": 26}}, {"branches": 1, "range_cm-1": [472, 481], "kinetic_energy_percent": {"O": 63, "P": 37}}, {"branches": 3, "range_cm-1": [491, 532], "kinetic_energy_percent": {"O": 73, "P": 26}}, {"branches": 2, "range_cm-1": [545, 557], "kinetic_energy_percent": {"O": 69, "P": 31}}, {"branches": 1, "range_cm-1": [571, 573], "kinetic_energy_percent": {"O": 97}}, {"branches": 1, "range_cm-1": [581, 586], "kinetic_energy_percent": {"O": 73, "P": 27}}, {"branches": 1, "range_cm-1": [650, 655], "kinetic_energy_percent": {"O": 55, "P": 45}}, {"branches": 2, "range_cm-1": [702, 715], "kinetic_energy_percent": {"P": 52, "O": 48}}, {"branches": 1, "range_cm-1": [793, 806], "kinetic_energy_percent": {"P": 62, "O": 38}}, {"branches": 1, "range_cm-1": [868, 868], "kinetic_energy_percent": {"O": 89, "P": 11}}, {"branches": 3, "range_cm-1": [954, 1013], "kinetic_energy_percent": {"O": 84, "P": 16}}, {"branches": 1, "range_cm-1": [1061, 1070], "kinetic_energy_percent": {"O": 77, "P": 23}}, {"branches": 2, "range_cm-1": [1092, 1110], "kinetic_energy_percent": {"O": 76, "P": 24}}, {"branches": 1, "range_cm-1": [1144, 1150], "kinetic_energy_percent": {"O": 68, "P": 32}}, {"branches": 3, "range_cm-1": [1241, 1256], "kinetic_energy_percent": {"O": 54, "P": 46}}, {"branches": 1, "range_cm-1": [1276, 1318], "kinetic_energy_percent": {"O": 53, "P": 46}}], "zero_point_energy_meV_per_atom": 87.3, "vibrational_free_energy_meV_per_atom": {"50 K": 87, "100 K": 84, "200 K": 73, "298 K": 55, "600 K": -32, "1000 K": -199}, "vibrational_entropy_J_per_K_mol_atoms": {"50 K": 2.4, "100 K": 6.9, "200 K": 14.5, "298 K": 20.6, "600 K": 34.1, "1000 K": 45.6}, "isochoric_heat_capacity_J_per_K_mol_atoms": {"50 K": 4.5, "100 K": 8.5, "200 K": 13.6, "298 K": 16.7, "600 K": 21.6, "1000 K": 23.5}, "isochoric_specific_heat_at_298_K_J_per_g_K": 0.529, "mean_on_site_force_constant_N_per_m": {"K": 33, "Pb": 93, "P": 1015, "O": 369}, "rms_displacement_along_one_axis_at_298_K_Å": {"K": 0.156, "Pb": 0.105, "P": 0.097, "O": 0.121}, "rms_displacement_along_one_axis_at_0_K_Å": {"K": 0.067, "Pb": 0.036, "P": 0.045, "O": 0.064}, "rms_displacement_by_axis_at_298_K_Å": {"K": {"c": 0.137, "perpendicular to c": 0.165}, "Pb": {"c": 0.113, "perpendicular to c": 0.101}, "P": {"c": 0.098, "perpendicular to c": 0.096}, "O": {"c": 0.12, "perpendicular to c": 0.122}}}, "ground_state": {"method": "r²SCAN", "program": "dft", "energy_above_hull_meV_per_atom": 0, "magnetic_order": "none"}, "notes_on_the_results": {"notes": ["For the interpolation, each force constant, apart from the dipoles' part, which is summed by Ewald's method, is shared among its pair's periodic images, with weights that fall as the seventh power of their distance, and the shares are then adjusted to meet Born and Huang's conditions of rotational invariance and zero stress. That leaves the modes at the superlattice's own wavevectors as they were calculated.", "The zone's boundary is listed only where a wave doubles the cell. The softest mode there has 57% of its kinetic energy on Pb, 21% on O and 12% on P.", "The dispersion's lines are in the reciprocal axes of the conventional cell, and run from Γ up to the wave that doubles the primitive cell. A point with * is interpolated, which is least sure for the lowest branches, and can make a real mode imaginary, or an imaginary one real. At ζ = 0 the longitudinal modes have their shift for that direction.", "The remaining notes are on the crystal's structure and ground state.", "Learned potentials relaxed some other structures of this formula and put them higher, and DFT didn't calculate them, so one may still be lower."]}, "run_times": {"this_property": ["r²SCAN single point (19 atoms, 4×4×4 k-mesh): 21 s on 4 vCPUs (AMD EPYC).", "r²SCAN single point, 131 runs: from 8 s (19 atoms, 4×4×4 k-mesh) to 31 s (38 atoms, 32 k-points) on 16 vCPUs (AMD EPYC), summing to 37 min.", "r²SCAN DFPT permittivity and Born charges with their ground state (19 atoms, 3×3×3 k-mesh, further k-points of its own for the field's response): 10 s on 16 vCPUs (AMD EPYC).", "phonopy, phonon spectrum and thermal properties from given force constants (19 atoms): 10 s on 4 vCPUs (AMD EPYC).", "phonopy, phonon spectrum and thermal properties from given force constants (19 atoms): 51 s on 1 vCPU (Intel Xeon).", "phonopy, phonon density of states from given force constants (19 atoms): 20 s on 1 vCPU (Intel Xeon).", "phonopy, phonon dispersion from given force constants (19 atoms): 1 s on 1 vCPU (Intel Xeon).", "Together these used 10 vCPU-hours."]}}